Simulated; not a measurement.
{"formula": "VFeZn", "space_group": "I4mm", "property": "magnetic ground state among collinear orders", "method": {"name": "r²SCAN", "program": "dft", "known_error": "On metals of V to Ni other than oxides and halides in our tests, it told rightly whether a magnet has a net moment or is an antiferromagnet in 82 of 96, made strong magnets' net moments 14% too large on average, and gave moments to 13 of 22 that have no magnetic order. Its competing phases and elements may have used any of our builds. Put on one zero, their energies agreed within 0.13 meV per atom in nine of ten, but about one magnetic run in fifty ended in another state."}, "notes": ["The moments are spins alone, and a site's is that within a sphere whose radius is about 0.4 of its atom's shortest bond.", "Moments that are too large can reverse the polarisation's sign, as they do in iron.", "r²SCAN puts the magnetic metals Cr, Fe and Co too low in energy beside many of their compounds, so one that has been made can seem unstable, most of all where that element is among its competing phases.", "In our tests r²SCAN made most magnetic metals' net moments too large, a few by over half. A weak moment can be several times too large, and even a large one may not be real.", "r²SCAN's large moments on V made several metals' volumes over 5% too large in our tests."], "caution": "Some of these results are doubtful; see the notes after them.", "values": {"magnetic_order": "ferrimagnetic", "kind_of_order_is_decided_in_this_method": false, "net_moment_μB_per_formula_unit": 0.41, "magnetisation_T": 0.12, "site_moments_μB": {"V": -1.73, "Fe": 2.57, "Zn": -0.04}, "spin_polarisation_at_fermi_level_percent": -66, "list_of_orders": [{"order": "the ground state's order (spins opposed in all of the Fe–V pairs at 2.51 Å, all at 2.90 Å and none of the V–V pairs at 3.09 Å)", "energy_meV_per_magnetic_atom": 0}, {"order": "spins opposed in all of the Fe–V pairs at 2.51 Å, none at 2.90 Å and none of the V–V pairs at 3.09 Å", "energy_meV_per_magnetic_atom": 14.6}, {"order": "spins opposed in half of the Fe–V pairs at 2.51 Å, all at 2.90 Å and all of the V–V pairs at 3.09 Å (1.3 μB on V)", "energy_meV_per_magnetic_atom": 128}]}, "structure": {"cell": {"a": 3.09, "c": 8.268}, "sites": [["V", "2a", 0, 0, 0], ["Fe", "2a", 0, 0, 0.351], ["Zn", "2a", 0, 0, 0.6804]], "relaxed_in": "r²SCAN", "starting_structure": "a calculated one from the Alexandria database"}, "ground_state": {"method": "r²SCAN", "program": "dft", "energy_above_hull_meV_per_atom": 83}, "notes_on_the_results": {"notes": ["By their coarse meshes of k-points, the list's energies can be several meV off.", "The polarisation is averaged over about 0.1 eV, and is negative since it favours the minority spin.", "The magnetic order is undecided, since the lowest states are too close to rank with confidence. One of them has opposed spins and no net moment, and the values are for another. Spins are opposed in all of the Fe–V pairs at 2.51 Å and in all at 2.90 Å.", "This is the lowest state found from ten collinear starts. The list's distances and energies, per V or Fe atom, are from rougher runs with fewer k-points, on the structure relaxed from parallel spins. Some spins of a parallel start turned over by themselves, so there is no relaxed parallel state to compare with. The list leaves out further states, from +137 up.", "It isn't a half-metal: the minority spin has a gap of 0.07 eV, but the Fermi level lies 0.29 eV above it."]}}